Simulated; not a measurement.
{"formula": "Sc2ZrAl2", "space_group": "Cmcm", "property": "electric field gradients and quadrupole couplings", "method": {"name": "r²SCAN", "program": "dft", "known_error": "In our tests on 74 crystals, none a known magnet or with a U, 83 quadrupole couplings lay typically 10% from the measured ones, but small ones can be far off, and in four salts with nearly degenerate d orbitals Fe's Mössbauer splittings were mostly 1.6 to 3 times too large."}, "notes": ["The gradients are for atoms at rest. Vzz is the tensor's principal value of largest size. A coupling is the size of eQVzz/h, for the isotope's tabulated quadrupole moment Q (Stone, IAEA, INDC(NDS)-0833, 2021). A site's number counts its element's sites in the structure's order.", "The gradients are those of the magnetic state, whose order, uneven filling of the orbitals or slight distortion can give a site a gradient or an asymmetry that the structure's symmetry forbids. Where it makes a site's atoms differ, the largest is given. An NQR line leaves out the hyperfine field of that order, which would split it."], "caution": "Some of these results are doubtful; see the notes after them.", "values": {"sites": {"Sc1": {"Vzz_1e21_V_per_m2": 1.01, "asymmetry": 0.17, "isotope": "45Sc", "quadrupole_coupling_size_MHz": 5.37, "highest_NQR_line_MHz": 1.15}, "Sc2": {"Vzz_1e21_V_per_m2": -2.8, "asymmetry": 0.08, "isotope": "45Sc", "quadrupole_coupling_size_MHz": 14.9, "highest_NQR_line_MHz": 3.19}, "Zr": {"Vzz_1e21_V_per_m2": -3.46, "asymmetry": 0.13, "isotope": "91Zr", "quadrupole_coupling_size_MHz": 14.7, "highest_NQR_line_MHz": 4.41}, "Al1": {"Vzz_1e21_V_per_m2": -2.14, "asymmetry": 0.25, "Vzz_axis": "along a", "isotope": "27Al", "quadrupole_coupling_size_MHz": 7.6, "highest_NQR_line_MHz": 2.25}, "Al2": {"Vzz_1e21_V_per_m2": 1.56, "asymmetry": 0.85, "Vzz_axis": "along b", "isotope": "27Al", "quadrupole_coupling_size_MHz": 5.52, "highest_NQR_line_MHz": 1.5}}}, "structure": {"cell": {"a": 4.048, "b": 22.882, "c": 4.365}, "sites": [["Sc", "4c", 0, 0.0477, 0.25], ["Sc", "4c", 0, 0.2445, 0.25], ["Zr", "4c", 0, 0.8571, 0.25], ["Al", "4c", 0, 0.4525, 0.25], ["Al", "4c", 0, 0.6484, 0.25]], "relaxed_in": "r²SCAN", "starting_structure": "a calculated one from the Alexandria database"}, "ground_state": {"method": "r²SCAN", "program": "dft", "energy_above_hull_meV_per_atom": 51, "magnetic_order": "antiferromagnetic"}, "notes_on_the_results": {"notes": ["By Löwdin's projections, Al1's p orbital along the axis of Vzz holds 0.96 electrons, and the two across it 0.78 each on average; Al2's p orbital along the axis of Vzz holds 0.83 electrons, and the two across it 0.88 each on average. These counts move charge from anions to cations, so they compare only between sites with like neighbours, and to about 0.03 electron. In our tests an imbalance of under 0.2 electron followed the gradient poorly.", "At Sc1, Sc2 and Zr, a coarser mesh of k-points may change the gradient by up to a quarter, or by 0.04 × 10²¹ V/m² where it is small.", "Where the asymmetry is near 1, Vzz's sign and axis say little.", "The remaining notes are on the crystal's structure and ground state.", "Only some starts reach its moments, and DFT often gives such a metal moments that the real one lacks, so this one's may not be real.", "In its magnetic order, a distortion shifts atoms by up to 0.01 Å, which is averaged out in the structure that is given."]}, "run_times": {"this_property": ["r²SCAN single point with electric field gradients, 2 runs (20 atoms, spin-polarised): 47 s (240 k-points) and 58 s (560 k-points) on 16 vCPUs (AMD EPYC).", "r²SCAN single point (20 atoms, 240 k-points, spin-polarised): 70 s on 16 vCPUs (AMD EPYC).", "Together these used 47 vCPU-minutes."]}}